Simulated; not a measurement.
{"formula": "AuSn4", "space_group": "Ccce", "property": "relaxed structure and ground state", "method": {"name": "r²SCAN+D4", "program": "dft", "in_general": "The crystal is relaxed with density functional theory in a plane-wave PAW code, using r²SCAN+D4, with spin. That is r²SCAN, a meta-GGA functional, with the D4 correction for dispersion forces. DFT starts from a learned potential's guess (PET-MAD or PET-OMat) where that lies near the starting structure, and from the starting structure too where the guess goes far. A few collinear magnetic orders are tried wherever a moment survives, and the relaxation keeps the starting symmetry unless such an order lowers it. All this is at 0 K, for perfectly ordered crystals, without zero-point energy, spin–orbit coupling or a Hubbard U. D4 adds an attraction between pairs of atoms, whose strength goes by their elements, their numbers of neighbours and their estimated charges, and a term for triples. For many elements the pairs' strength can change abruptly with the number of neighbours, which put steps of up to 40 meV per atom in the energies of their measured crystals as we scaled the cells. Such steps turned up with Be, Na, Mg, K, Ca, Cr, Mn, Fe, Co, Ni, Rb, Sr, Tc, Ru, Pd, In, Sn, Cs, Ba, Eu, Re, Os, Tl and Pb, though seldom with some of them. Smaller ones, of up to about 7 meV per atom, also turned up with some of the other elements, most often Mo and W.", "caveats": ["Grey tin, the reference for Sn, really lies about 0.02 eV per atom below white tin, the metal (Mehl et al., arXiv:2010.07168), and r²SCAN makes that 0.13. So a metal's formation energy can be about 0.1 eV too high for each Sn atom, as our fit to measured intermetallics also finds, with a wide scatter. That changes its energy above competing phases only as far as elemental Sn is one of those competing phases."]}, "notes": ["Grey tin, the reference for Sn, really lies about 0.02 eV per atom below white tin, the metal (Mehl et al., arXiv:2010.07168), and r²SCAN makes that 0.13. So a metal's formation energy can be about 0.1 eV too high for each Sn atom, as our fit to measured intermetallics also finds, with a wide scatter. That changes its energy above competing phases only as far as elemental Sn is one of those competing phases.", "The dispersion term of r²SCAN+D4 can change abruptly with an atom's number of neighbours. As we scaled measured crystals' cells, this put steps of up to 7 meV per atom in the energies of some with Sn. We didn't check this crystal or its elements' references for such a step. One could make its cell and energy wrong."], "values": {"volume_Å3_per_atom": 25.13, "density_g_per_cm3": 8.88, "formation_energy_eV_per_atom": 0.01, "band_gap_eV": 0.0, "magnetic_order": "none"}, "structure": {"origin_choice": 2, "cell": {"a": 6.547, "b": 11.798, "c": 6.507}, "sites": [["Au", "4a", 0, 0.25, 0.25], ["Sn", "16i", 0.1642, 0.119, 0.585]], "relaxed_in": "r²SCAN+D4", "starting_structure": "a calculated one from the Materials Project", "before_relaxation": {"space_group": "Ccce", "origin_choice": 2, "cell": {"a": 6.494, "b": 11.966, "c": 6.567}, "sites": [["Au", "4a", 0, 0.25, 0.25], ["Sn", "16i", 0.1645, 0.119, 0.5827]]}}, "measured": ["Measured at an unlisted temperature, in space group Aea2: a = 6.512 Å, b = 6.516 Å and c = 11.707 Å (Journal of the Less Common Metals, 1984; COD 1510307). The relaxed volume is 1.2% larger. The relaxed crystal is more symmetric than the measured one: its cell's shape differs by strains of up to 0.5%, and its atoms are displaced by up to 0.09 Å."], "notes_on_the_results": {"notes": ["Relaxed AuSn₄: space group Ccce, 10 atoms in the primitive cell, 25.13 Å³ per atom, 8.88 g/cm³", "Neighbours: Au has 8 Sn (4 at 2.88 and 4 at 2.89 Å) [square antiprism]. Sn has 2 Au at 2.88 and 2.89 Å and 7 Sn (2 at 3.02 to 3.04 and 5 at 3.44 to 3.47 Å).", "Formation energy: 0.010 eV per atom, from fcc Au (space group Fm-3m) and grey Sn (space group Fd-3m).", "Magnetism: no moments survive from a start with parallel spins.", "Band gap (r²SCAN+D4): none, so it is a metal. The density of states at the Fermi level, averaged over about 0.1 eV, is 0.42 per eV per atom."]}, "run_times": {"this_calculation": ["The learned potential PET-MAD, first guess at the structure, which DFT may not use (10 atoms): 12 s on 4 vCPUs (AMD EPYC).", "r²SCAN+D4 single point, 4 runs (10 atoms): from 9 s (128 k-points, light settings) to 20 s (360 k-points) on 4 vCPUs (Intel Xeon), summing to 54 s.", "r²SCAN+D4 relaxation, 2 runs (10 atoms): 11 s (360 k-points, 5 steps) and 59 s (144 k-points, 6 steps) on 16 vCPUs.", "r²SCAN+D4 single point with band energies (10 atoms, 180 k-points, bands at 166 k-points): 15 s on 16 vCPUs (Intel Xeon).", "Together these used 27 vCPU-minutes."]}}